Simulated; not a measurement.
{"formula": "Bi13O20", "space_group": "I23", "property": "dielectric response", "method": {"name": "r²SCAN finite displacements for the vibrations and the Born charges, by forces and Berry phases, and HSE06 perturbation theory for the electronic permittivity, at 0 K, in its magnetic order", "program": "dft", "known_error": "In our tests of this method on magnetic insulators in which HSE06 gave a value, most of them with a U, the electronic permittivity was typically 5% from the measured one (12 crystals, whose mean errors reached 10%), and the static one typically 7% (15, many measured at room temperature, whose mean errors reached 21%)."}, "notes": ["Perturbation theory here doesn't take r²SCAN with spin, so the electronic permittivity is HSE06's, on the same structure.", "The indices and the reflectance, at normal incidence, hold well below the gap and above the vibrations, and the polarisability is by Clausius and Mossotti's relation.", "Tensors have x along a and y in the plane of a and b, and a Born tensor is that of the atom at its site's listed position, with a row for each direction of the field. An element's sites are numbered in the structure's order.", "The listed frequencies are harmonic, at Γ and transverse, with each degenerate set given once. Stability away from Γ wasn't calculated.", "The static permittivity is for a cell that keeps its shape, so it leaves out any part from a piezoelectric strain.", "The values leave out spin–orbit coupling.", "The remaining notes are on the crystal's structure and ground state.", "r²SCAN can choose the wrong magnetic order, or give one to a crystal that really has none."], "caution": "Some of these results are doubtful; see the notes after them.", "values": {"static_permittivity": 59.3, "electronic_permittivity": 5.64, "ionic_permittivity": 53.7, "refractive_index": 2.38, "principal_refractive_indices": [2.375, 2.375, 2.375], "birefringence": 0.0, "reflectance_below_the_gap": 0.166, "electronic_polarisability_Å3_per_formula_unit": 79.7, "static_permittivity_tensor": [[59.3, 0, 0], [0, 59.3, 0], [0, 0, 59.3]], "electronic_permittivity_tensor": [[5.64, 0, 0], [0, 5.64, 0], [0, 0, 5.64]], "born_charges_e": [{"site": "Bi1", "mean": 3.47}, {"site": "Bi2", "mean": 4.33, "tensor": [[4.26, -0.16, 0.06], [0.11, 3.4, -0.45], [-0.2, -0.78, 5.32]]}, {"site": "O1", "mean": -2.67, "tensor": [[-2.67, -0.13, 0.08], [0.08, -2.67, -0.13], [-0.13, 0.08, -2.67]]}, {"site": "O2", "mean": -2.88, "tensor": [[-2.88, 0.6, 0.85], [0.85, -2.88, 0.6], [0.6, 0.85, -2.88]]}, {"site": "O3", "mean": -2.77, "tensor": [[-3.1, -0.9, -0.19], [-0.32, -3.71, -0.17], [-0.11, -0.2, -1.5]]}], "infrared_active_frequencies_cm-1": [39, 46, 53, 74, 85, 100, 103, 110, 127, 149, 162, 194, 213, 240, 259, 284, 346, 364, 419, 447, 477, 522, 566, 609], "permittivity_that_each_adds": [23.9, 2.43, 0.55, 0.13, 0.27, 4.11, 7.15, 0.63, 0.44, 7.37, 0.33, 0.47, 0.06, 0.33, 0.64, 3.11, 0.22, 0.01, 0.03, 0.86, 0.02, 0.47, 0.14, 0.02], "other_optical_frequencies_cm-1": [62, 66, 82, 86, 126, 145, 166, 183, 239, 271, 313, 352, 431, 516, 546, 623], "highest_polar_longitudinal_frequency_cm-1": 620}, "structure": {"cell": {"a": 10.322}, "sites": [["Bi", "2a", 0, 0, 0], ["Bi", "24f", 0.016, 0.1772, 0.6789], ["O", "8c", 0.1187, 0.1187, 0.1187], ["O", "8c", 0.3133, 0.3133, 0.3133], ["O", "24f", 0.0091, 0.3665, 0.2584]], "relaxed_in": "r²SCAN", "starting_structure": "a calculated one from the Materials Project"}, "ground_state": {"method": "r²SCAN", "program": "dft", "energy_above_hull_meV_per_atom": 24, "magnetic_order": "ferromagnetic", "kind_of_order_is_decided_in_this_method": false}, "notes_on_the_results": {"notes": ["Those differ slightly, which adds to the error of any difference between the runs, and can by itself fail a check.", "Of the 53.7 that the ions add to the mean permittivity, 23.9 comes from the vibration at 39 cm⁻¹ (kinetic energy 83% Bi and 17% O), 7.37 from that at 149 cm⁻¹ (65% O and 35% Bi) and 7.15 from that at 103 cm⁻¹ (75% Bi and 25% O). The polar vibrations' mean frequency, weighted by what each adds and taken over inverse squares, is 53 cm⁻¹.", "The lowest optical vibration's kinetic energy is 83% Bi and 17% O, and the highest one's 96% O.", "Where the gap without exact exchange is narrow or closed, as it is here, HSE06's electronic permittivity can be far off.", "Whether it has a gap depends on its magnetic state, since it is a metal in at least one other that was tried.", "For comparison, the crystal was relaxed again and calculated wholly in PBEsol. Its volume there is 2.0% smaller. Its gap on the k-mesh is then 0.31 eV. That gives a mean electronic permittivity of 6.93 and a static one of 41.3, with the lowest vibration at 45 cm⁻¹. That relaxation, and any run in PBEsol with phonons or Berry phases, count in this record's times, but not in its values.", "The remaining notes are on the crystal's structure and ground state.", "The magnetic order is undecided, since the lowest states are too close to rank with confidence.", "The gap depends on the order: in r²SCAN and on the same k-points, another state, with opposed spins and no net moment, has a gap that is 0.06 eV wider.", "Where a spin is spread over several atoms, as here, the gap in r²SCAN was typically about half of HSE06's in our tests."]}, "run_times": {"this_property": ["r²SCAN finite-difference Γ-point phonons with their ground state (33 atoms, 4×4×4 k-mesh, spin-polarised): 16 min on 16 vCPUs (AMD EPYC).", "r²SCAN single point with Berry-phase polarisation, 18 runs (33 atoms, 5×5×5 k-mesh, spin-polarised): 31 s to 2.8 min each on 16 vCPUs (AMD EPYC), summing to 40 min.", "HSE06 single point (33 atoms, 3×3×3 k-mesh, spin-polarised): 1.7 min on 16 vCPUs (AMD EPYC).", "HSE06 DFPT permittivity and Born charges with their ground state (33 atoms, 3×3×3 k-mesh, further k-points of its own for the field's response, spin-polarised): 15 min on 32 vCPUs (AMD EPYC).", "r²SCAN finite-difference Γ-point phonons with their ground state (33 atoms, 6×6×6 k-mesh, spin-polarised): 70 min on 16 vCPUs (AMD EPYC).", "PBEsol single point (33 atoms, 3×3×3 k-mesh, spin-polarised): 26 s on 4 vCPUs (AMD EPYC).", "PBEsol single point (33 atoms, 5×5×5 k-mesh, spin-polarised): 20 s on 16 vCPUs (AMD EPYC).", "PBEsol relaxation (33 atoms, 32 k-points, spin-polarised, 7 steps): 28 s on 16 vCPUs (AMD EPYC).", "PBEsol single point with band energies, 2 runs (33 atoms, 5×5×5 k-mesh, spin-polarised): 20 s (bands at 4 k-points) and 34 s (bands at 22 k-points) on 16 vCPUs (AMD EPYC).", "PBEsol DFPT Γ-point phonons, permittivity and Born charges with their ground state (33 atoms, 5×5×5 k-mesh, further k-points of its own for the field's response, spin-polarised): 10 min on 16 vCPUs (AMD EPYC).", "Together these used 45 vCPU-hours."]}}